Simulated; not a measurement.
{"formula": "Y2PtGa3", "space_group": "Cm", "property": "orbital make-up of the electronic states", "method": {"name": "r²SCAN, with Löwdin's projections of the states", "program": "our DFT code", "known_error": "In our tests on 61 crystals, our DFT code and VASP agreed within 0.05 eV on a centre and 1 point on a share nine times in ten, but another choice of orbitals often changes a share by 10 to 60% of itself, and typically moves a centre by 0.1 eV, or by 0.3 for an early metal's d and 0.7 for a metal's p."}, "notes": ["Our DFT code projects the states on free atoms' orbitals, made orthogonal by Löwdin's method, and our own script averages over energy, so counts and shares are approximate.", "A shell's centre is the mean energy of the middle 80% of its filled states, over all its element's atoms, and its marks are the means around their 10% and 90% points. Its count includes its share of the bonds, so a formally empty shell has one too.", "Energies are from the Fermi level, and states are counted down to −12 eV, or −17 for Y 4d, Ga 4s and Ga 4p. A shell may have gaps between its marks, so its centre is a mean and needn't be a level. Weight in a distant band can pull a mark far out, and the centre too.", "Densities of states are of both spins, and are converged to about 5%, except beside narrow peaks and in dips. Those at the Fermi level are averaged over about 0.1 eV, so beside a steep edge they take in its tail.", "The rest of the states lies in shells that aren't named, such as most elements' outer s, or in no orbital, as between the atoms. Most metals' empty p shells aren't projected on, so their neighbours' counts and shares take in part of that weight.", "The d shell of Y is wide enough to take in part of the neighbours' states, so its weight in the filled states and at the Fermi level can be too high.", "These states are calculated without spin–orbit coupling, which would split Pt 5d."], "structure": {"cell": {"a": 10.286, "b": 4.404, "c": 7.124, "beta": 132.44}, "sites": [["Y", "2a", 0, 0, 0], ["Y", "2a", 0.0853, 0, 0.5929], ["Pt", "2a", 0.3737, 0, 0.5856], ["Ga", "2a", 0.3762, 0, 0.1988], ["Ga", "2a", 0.6986, 0, 0.9959], ["Ga", "2a", 0.7069, 0, 0.4049]], "relaxed_in": "r²SCAN", "starting_structure": "a calculated one from the Alexandria database"}, "values": {"filled_shells": {"Y 4d": {"electrons_per_atom": 2.0, "centre_eV": -2.49, "lower_mark_eV": -6.8, "upper_mark_eV": -0.3}, "Pt 5d": {"electrons_per_atom": 8.9, "centre_eV": -3.53, "lower_mark_eV": -4.7, "upper_mark_eV": -2.0}, "Ga 4s": {"electrons_per_atom": 1.1, "centre_eV": -6.83, "lower_mark_eV": -9.2, "upper_mark_eV": -2.3}, "Ga 4p": {"electrons_per_atom": 2.3, "centre_eV": -2.93, "lower_mark_eV": -7.0, "upper_mark_eV": -0.6}}, "states_at_the_fermi_level_per_eV_per_atom": 0.39, "mean_states_per_eV_per_atom_in_ranges_from_the_fermi_level": {"−1.5 to 0 eV": 0.53, "−0.3 to 0 eV": 0.53, "0 to 0.3 eV": 0.29, "0 to 1.5 eV": 0.44}, "shares_at_the_fermi_level_percent": {"Y 4d": 48, "Ga 4p": 35, "Pt 5d": 8, "Ga 4s": 4, "the rest": 7}, "states_at_the_fermi_level_per_eV_per_atom_of_its_element": {"Y 4d": 0.55, "Pt 5d": 0.18, "Ga 4s": 0.028, "Ga 4p": 0.27}}, "ground_state": {"method": "r²SCAN", "program": "our DFT code", "energy_above_hull_meV_per_atom": 26, "magnetic_order": "none"}, "notes_on_the_results": {"notes": ["Within 1.5 eV of the Fermi level the density of states, per eV and atom and averaged over about 0.1 eV, is highest (0.72) at +0.65 eV. It stays above half of that from +0.38 to +0.88 eV. Within 1.5 eV of the Fermi level it is lowest (0.27) at +0.20 eV."]}, "run_times": {"this_property": ["Our DFT code, r²SCAN single point with density of states (6 atoms, 9×9×9 k-mesh, 17×17×17 k-mesh for the density of states): 67 s on 16 vCPUs (AMD EPYC)."]}}